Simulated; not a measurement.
{"material": "amorphous Ta₀.₈Hf₀.₂O₂.₄ on monolayer WSe₂", "family": "amorphous insulators on monolayer channels", "design": {"channel": "WSe2", "host": "Ta", "guest": "Hf", "share": 0.2, "nitrogen": 0}, "what": "one periodic stack of amorphous Ta₀.₈Hf₀.₂O₂.₄ and monolayer WSe₂, with two interfaces", "formula": "Hf7Ta28W12H8O88Se24", "method": "A stack is periodic, with one perfect trigonal prismatic sheet of 12 formula units between the two faces of a film of the insulator. The film was melted and quenched alone by the learned potential PET-MAD, with every mass set to 25 u, and four hydrogens on each face, which extra anions balance (two H₂O in an oxide). Restraints kept it within 21 Å, the anions apart, and each hydrogen on an anion near its face. That potential, with D3's dispersion, laid the sheet on the film and set the stack's height. Then r²SCAN+rVV10 relaxed its atoms for up to about eight steps at Γ, and r²SCAN at one other k-point lined up the sheet and the film's middle by the potentials at their atoms. The insulator's edges are medians over 6 cells of the glass alone, which PET-MAD quenched and r²SCAN relaxed. They are from PBE0 with 1/ε∞ of exact exchange, in one snapshot of PET-MAD's zero-point and 300 K vibrations. The sheet is cut from the 2H crystal, as r²SCAN+rVV10 relaxes that. Its edges are the free sheet's in HSE06, each moved as spin–orbit coupling moves r²SCAN's. The code is our DFT code, but for the crystal, the spin–orbit shifts and the glass's ε∞, which are VASP's.", "check_against_measurements": {"summary": "This method failed its check, against 20 barriers for holes by photoemission on MoS₂ and WS₂ of one or more layers. A change of insulator was 1.31 eV off (root mean square), where 0.5 was allowed and predicting no change gives 1.28. The values were 1.0 eV off, and the worst, one each of TiO₂ and ZnO, 2.5 eV. Three changes of channel on silica were 0.95 eV off, against 0.57. Six conduction edges by internal photoemission were from 0.4 eV too low to 1.4 eV too high. These figures are from before hydrogen was tethered to the anions in the melt. The channel's gap, which the barrier for electrons subtracts, is unchecked, as are the density, the permittivity and the bonds.", "properties": {}}, "caveats": ["The barriers rest on the dipoles of the film's faces, which the potential and the assumed amount of hydrogen set, and the standard errors leave that out. The potential feels no long-range field, and nothing keeps a film unpolarised. So a stack's barriers are for the film's middle, between faces whose own can differ by 2 eV. An insulator that is grown on a sheet may meet it quite differently, and its screening of the sheet's gap isn't included.", "A stack has a gap if r²SCAN gives it over 0.3 eV at its one k-point. The others are averaged in, and the mean is unsound if they are the majority.", "By our own rule, a cell is partly crystallised if its cations' strongest Bragg peak is over half a perfect crystal's. Glassy ones have 0.15 to 0.4 of it, and some lie between.", "The hybrid's gaps of these glasses can miss those of real films by about 2 eV either way. Silica's is 9.9 eV against a measured 8.9 (Afanas'ev and Stesmans, 2000).", "The quick quench leaves defects in some films, such as molecules of water, or silicon with under four anions."], "this_stack": {"electron_barrier_ev": 0.453, "hole_barrier_ev": 3.537, "r2scan_gap_at_one_k_point_ev": 1.861}, "mean_of_all_stacks": {"electron_barrier_ev": 0.631, "hole_barrier_ev": 3.361, "percent_with_a_gap": 100.0}, "partly_crystallised": false, "strongest_bragg_peak_of_the_cations": 0.277, "closest_pair_across_without_hydrogen": {"atoms": "Se–O", "angstrom": 2.92}, "hydrogens_on_no_anion": 0, "quench_ps": 13.8, "structure_from_learned_potential": {"lattice_angstrom": [[11.424, 0.0, 0.0], [-5.712, 9.894, 0.0], [0.0, 0.0, 26.994]], "sites_fractional": [["W", 0.1818, 0.6859, 0.067], ["Se", 0.8491, 0.3511, 0.0049], ["Se", 0.8474, 0.351, 0.1284], ["W", 0.3486, 0.0178, 0.0662], ["Se", 0.0156, 0.685, 0.005], ["Se", 0.0144, 0.6845, 0.1285], ["W", 0.1818, 0.1843, 0.0663], ["Se", 0.8489, 0.8519, 0.005], ["Se", 0.8482, 0.8508, 0.1285], ["W", 0.3495, 0.5192, 0.0662], ["Se", 0.0133, 0.184, 0.0063], ["Se", 0.0148, 0.184, 0.1279], ["W", 0.5148, 0.8515, 0.0664], ["Se", 0.1815, 0.5192, 0.0057], ["Se", 0.1825, 0.5184, 0.1281], ["W", 0.5165, 0.351, 0.0654], ["Se", 0.181, 0.0175, 0.0047], ["Se", 0.1823, 0.0186, 0.1279], ["W", 0.6822, 0.6856, 0.0664], ["Se", 0.3484, 0.3514, 0.0045], ["Se", 0.3513, 0.3517, 0.1262], ["W", 0.8472, 0.0167, 0.067], ["Se", 0.5156, 0.6854, 0.0045], ["Se", 0.5152, 0.6851, 0.1279], ["W", 0.6813, 0.1844, 0.0663], ["Se", 0.348, 0.8509, 0.0047], ["Se", 0.3488, 0.8522, 0.1284], ["W", 0.8489, 0.5181, 0.0665], ["Se", 0.5153, 0.1835, 0.0041], ["Se", 0.515, 0.185, 0.1277], ["W", 0.0149, 0.851, 0.0667], ["Se", 0.6837, 0.5193, 0.0048], ["Se", 0.6812, 0.5177, 0.1276], ["W", 0.0146, 0.3517, 0.0671], ["Se", 0.6819, 0.0177, 0.0048], ["Se", 0.6808, 0.0179, 0.1283], ["Hf", 0.0171, 0.8962, 0.2914], ["O", 0.3919, 0.1301, 0.6448], ["O", 0.155, 0.35, 0.9147], ["O", 0.1496, 0.7861, 0.8703], ["Hf", 0.6709, 0.0054, 0.7025], ["O", 0.065, 0.3591, 0.7307], ["Ta", 0.5383, 0.0715, 0.8174], ["O", 0.8641, 0.9114, 0.334], ["O", 0.8204, 0.5066, 0.3795], ["Ta", 0.4394, 0.4552, 0.5915], ["O", 0.4893, 0.5485, 0.243], ["Ta", 0.2036, 0.0424, 0.6525], ["O", 0.18, 0.9227, 0.5974], ["O", 0.1897, 0.6246, 0.3519], ["O", 0.1116, 0.7287, 0.7665], ["O", 0.0708, 0.0626, 0.6101], ["O", 0.2213, 0.2151, 0.6847], ["O", 0.8288, 0.3885, 0.7398], ["O", 0.1683, 0.7264, 0.53], ["O", 0.8064, 0.7374, 0.6345], ["Hf", 0.5711, 0.884, 0.4553], ["Ta", 0.4889, 0.4688, 0.2986], ["O", 0.9136, 0.6654, 0.7025], ["O", 0.424, 0.0817, 0.8707], ["O", 0.5343, 0.6342, 0.8125], ["O", 0.336, 0.1484, 0.4212], ["O", 0.611, 0.8117, 0.2751], ["O", 0.3586, 0.8165, 0.4438], ["O", 0.7175, 0.4117, 0.6428], ["Ta", 0.808, 0.5613, 0.3115], ["Hf", 0.251, 0.634, 0.4895], ["Ta", 0.1888, 0.3587, 0.6838], ["O", 0.0072, 0.9367, 0.6905], ["O", 0.3242, 0.4937, 0.639], ["O", 0.0326, 0.1404, 0.5151], ["O", 0.7308, 0.2464, 0.817], ["O", 0.607, 0.8437, 0.386], ["O", 0.9974, 0.3738, 0.3874], ["O", 0.9925, 0.8734, 0.5149], ["O", 0.0, 0.9997, 0.4296], ["O", 0.1463, 0.0776, 0.334], ["O", 0.6631, 0.5036, 0.737], ["O", 0.6306, 0.1238, 0.6573], ["Ta", 0.7369, 0.5679, 0.6729], ["O", 0.3349, 0.9371, 0.801], ["O", 0.3423, 0.5054, 0.732], ["O", 0.56, 0.5288, 0.8941], ["O", 0.6521, 0.6169, 0.3413], ["O", 0.807, 0.3371, 0.4693], ["O", 0.8536, 0.7149, 0.2738], ["Ta", 0.6113, 0.7896, 0.5517], ["O", 0.0745, 0.3104, 0.6285], ["O", 0.5922, 0.97, 0.8455], ["O", 0.4998, 0.3369, 0.5902], ["Ta", 0.2024, 0.4645, 0.3692], ["O", 0.6123, 0.1941, 0.5588], ["O", 0.1148, 0.9518, 0.7968], ["O", 0.4483, 0.7165, 0.5065], ["O", 0.7357, 0.5135, 0.8343], ["Ta", 0.1662, 0.1234, 0.4007], ["Ta", 0.1638, 0.2247, 0.2741], ["O", 0.2725, 0.3663, 0.825], ["O", 0.7934, 0.0573, 0.4655], ["O", 0.0351, 0.7681, 0.3466], ["O", 0.7865, 0.7788, 0.8808], ["O", 0.3728, 0.509, 0.3389], ["Ta", 0.896, 0.9689, 0.4894], ["Ta", 0.2375, 0.9758, 0.8498], ["O", 0.5599, 0.0638, 0.4495], ["Ta", 0.6916, 0.384, 0.7815], ["O", 0.186, 0.2887, 0.4017], ["Ta", 0.579, 0.2299, 0.6212], ["O", 0.6078, 0.9528, 0.5307], ["Ta", 0.7159, 0.6706, 0.8301], ["O", 0.5217, 0.2414, 0.781], ["O", 0.1454, 0.8803, 0.2486], ["O", 0.206, 0.3338, 0.2168], ["O", 0.8181, 0.0183, 0.6564], ["O", 0.1103, 0.3198, 0.3132], ["O", 0.0343, 0.0561, 0.2498], ["O", 0.0013, 0.4836, 0.8196], ["O", 0.273, 0.3449, 0.5594], ["O", 0.333, 0.0218, 0.5087], ["Hf", 0.7303, 0.1628, 0.5112], ["O", 0.0724, 0.6131, 0.4405], ["Ta", 0.1584, 0.8815, 0.5285], ["O", 0.5609, 0.5493, 0.6544], ["Ta", 0.3726, 0.0055, 0.4403], ["Ta", 0.3485, 0.5423, 0.8031], ["O", 0.6177, 0.8137, 0.7184], ["O", 0.8876, 0.2336, 0.5542], ["O", 0.3506, 0.2861, 0.2884], ["O", 0.3594, 0.7563, 0.6794], ["Ta", 0.0776, 0.2943, 0.5568], ["O", 0.8096, 0.1281, 0.7484], ["Ta", 0.9169, 0.4521, 0.4209], ["O", 0.9232, 0.507, 0.2838], ["Ta", 0.1102, 0.2149, 0.8669], ["Hf", 0.4731, 0.6709, 0.6804], ["O", 0.321, 0.9329, 0.3701], ["Ta", 0.1498, 0.6498, 0.8261], ["Ta", 0.9092, 0.2979, 0.7761], ["O", 0.8124, 0.9135, 0.5627], ["O", 0.9999, 0.2373, 0.8212], ["O", 0.5581, 0.7792, 0.6163], ["O", 0.2947, 0.6789, 0.7778], ["Ta", 0.1693, 0.7669, 0.3852], ["O", 0.2652, 0.5337, 0.4311], ["Ta", 0.8942, 0.9292, 0.6289], ["O", 0.2079, 0.9212, 0.7026], ["O", 0.6413, 0.4287, 0.2891], ["O", 0.707, 0.8138, 0.4812], ["O", 0.9622, 0.0673, 0.8971], ["Hf", 0.3178, 0.8421, 0.7329], ["O", 0.2573, 0.5824, 0.8586], ["O", 0.5162, 0.9924, 0.7464], ["O", 0.8484, 0.7687, 0.7804], ["O", 0.5587, 0.5966, 0.5511], ["O", 0.1662, 0.8723, 0.4446], ["O", 0.2112, 0.1219, 0.8718], ["O", 0.1313, 0.4569, 0.5243], ["Ta", 0.6844, 0.7972, 0.3353], ["Ta", 0.0124, 0.8225, 0.7436], ["H", 0.5625, 0.7345, 0.2528], ["H", 0.1865, 0.916, 0.217], ["H", 0.0202, 0.5485, 0.2847], ["H", 0.2885, 0.421, 0.2164], ["H", 0.5156, 0.4342, 0.8852], ["H", 0.1974, 0.4427, 0.9014], ["H", 0.8936, 0.9722, 0.893], ["H", 0.6123, 0.5363, 0.9236]]}, "structure_after_r2scan": {"lattice_angstrom": [[11.424, 0.0, 0.0], [-5.712, 9.894, 0.0], [0.0, 0.0, 26.994]], "sites_fractional": [["W", 0.2118, 0.6995, 0.0671], ["Se", 0.8792, 0.365, 0.0047], ["Se", 0.8778, 0.3648, 0.1288], ["W", 0.3786, 0.0319, 0.0664], ["Se", 0.0453, 0.6988, 0.005], ["Se", 0.0443, 0.6979, 0.129], ["W", 0.2113, 0.1981, 0.0669], ["Se", 0.8784, 0.8649, 0.0049], ["Se", 0.8776, 0.864, 0.1293], ["W", 0.3789, 0.5322, 0.0667], ["Se", 0.0426, 0.1965, 0.0063], ["Se", 0.0429, 0.1963, 0.1285], ["W", 0.5447, 0.8655, 0.0666], ["Se", 0.2114, 0.5331, 0.0056], ["Se", 0.2122, 0.5325, 0.1287], ["W", 0.5456, 0.3646, 0.066], ["Se", 0.2106, 0.0308, 0.0048], ["Se", 0.212, 0.0319, 0.1286], ["W", 0.7118, 0.6988, 0.0668], ["Se", 0.3776, 0.3646, 0.0046], ["Se", 0.3807, 0.365, 0.1276], ["W", 0.8765, 0.0297, 0.0671], ["Se", 0.545, 0.6991, 0.0048], ["Se", 0.5451, 0.6991, 0.1286], ["W", 0.7117, 0.1982, 0.0665], ["Se", 0.3779, 0.865, 0.0046], ["Se", 0.3786, 0.8662, 0.1288], ["W", 0.8788, 0.5316, 0.0667], ["Se", 0.5453, 0.1978, 0.0042], ["Se", 0.5452, 0.1986, 0.1283], ["W", 0.0442, 0.8645, 0.0671], ["Se", 0.7127, 0.5327, 0.0048], ["Se", 0.7114, 0.5312, 0.1284], ["W", 0.0448, 0.365, 0.0672], ["Se", 0.7116, 0.0313, 0.0046], ["Se", 0.7107, 0.0316, 0.1288], ["Hf", 0.0139, 0.8967, 0.2906], ["O", 0.3797, 0.1252, 0.6433], ["O", 0.158, 0.351, 0.9154], ["O", 0.1427, 0.785, 0.8689], ["Hf", 0.6613, 0.0014, 0.7037], ["O", 0.0549, 0.3548, 0.7306], ["Ta", 0.5282, 0.067, 0.8189], ["O", 0.8597, 0.9128, 0.3321], ["O", 0.8141, 0.501, 0.3789], ["Ta", 0.4322, 0.4513, 0.5919], ["O", 0.4818, 0.546, 0.2444], ["Ta", 0.1916, 0.0377, 0.6519], ["O", 0.1656, 0.9162, 0.5972], ["O", 0.1839, 0.622, 0.3528], ["O", 0.1027, 0.7285, 0.7662], ["O", 0.0584, 0.0594, 0.6095], ["O", 0.2133, 0.2132, 0.6838], ["O", 0.8143, 0.3787, 0.7396], ["O", 0.1561, 0.7162, 0.5309], ["O", 0.7921, 0.733, 0.6361], ["Hf", 0.5602, 0.8774, 0.4545], ["Ta", 0.4861, 0.4679, 0.2996], ["O", 0.9054, 0.6605, 0.7015], ["O", 0.4128, 0.0708, 0.8727], ["O", 0.5246, 0.6323, 0.8119], ["O", 0.3249, 0.1415, 0.4224], ["O", 0.6056, 0.8143, 0.2736], ["O", 0.349, 0.8102, 0.4435], ["O", 0.7077, 0.4059, 0.6434], ["Ta", 0.8081, 0.5638, 0.3111], ["Hf", 0.2396, 0.6257, 0.4888], ["Ta", 0.1807, 0.3565, 0.6835], ["O", 0.995, 0.9341, 0.6902], ["O", 0.3143, 0.4912, 0.6383], ["O", 0.0245, 0.1328, 0.5146], ["O", 0.7185, 0.2384, 0.8175], ["O", 0.6027, 0.847, 0.3853], ["O", 0.9905, 0.3704, 0.3869], ["O", 0.9818, 0.8652, 0.515], ["O", 0.9884, 0.9911, 0.429], ["O", 0.1401, 0.0745, 0.3347], ["O", 0.6532, 0.4988, 0.7375], ["O", 0.6171, 0.1181, 0.6588], ["Ta", 0.7278, 0.5623, 0.6741], ["O", 0.3253, 0.9554, 0.7965], ["O", 0.3309, 0.5066, 0.7312], ["O", 0.5534, 0.5292, 0.8948], ["O", 0.6492, 0.6231, 0.3403], ["O", 0.7987, 0.3288, 0.4694], ["O", 0.8516, 0.7154, 0.2726], ["Ta", 0.6012, 0.7813, 0.5502], ["O", 0.0648, 0.3059, 0.6288], ["O", 0.5702, 0.9543, 0.8451], ["O", 0.4933, 0.3337, 0.5895], ["Ta", 0.1952, 0.4592, 0.3684], ["O", 0.6049, 0.1873, 0.5596], ["O", 0.097, 0.9462, 0.797], ["O", 0.4378, 0.7093, 0.5057], ["O", 0.727, 0.5096, 0.8348], ["Ta", 0.1561, 0.1182, 0.4012], ["Ta", 0.1652, 0.2252, 0.2728], ["O", 0.2617, 0.3638, 0.8221], ["O", 0.7855, 0.0516, 0.4661], ["O", 0.0196, 0.7583, 0.3481], ["O", 0.7816, 0.777, 0.8796], ["O", 0.3685, 0.5074, 0.3409], ["Ta", 0.8867, 0.9617, 0.4889], ["Ta", 0.2281, 0.9759, 0.8494], ["O", 0.549, 0.0567, 0.45], ["Ta", 0.6812, 0.3783, 0.7829], ["O", 0.1754, 0.2833, 0.402], ["Ta", 0.5691, 0.2246, 0.6214], ["O", 0.5982, 0.9456, 0.5301], ["Ta", 0.7047, 0.6651, 0.8306], ["O", 0.5102, 0.2391, 0.7821], ["O", 0.1482, 0.8758, 0.2546], ["O", 0.2121, 0.3375, 0.217], ["O", 0.8032, 0.0133, 0.6546], ["O", 0.1091, 0.3181, 0.3126], ["O", 0.0379, 0.0555, 0.2486], ["O", 0.9855, 0.4814, 0.8177], ["O", 0.2632, 0.3364, 0.5612], ["O", 0.3226, 0.0123, 0.5098], ["Hf", 0.7223, 0.1562, 0.5114], ["O", 0.0636, 0.6067, 0.4405], ["Ta", 0.147, 0.8713, 0.5284], ["O", 0.5486, 0.5406, 0.6546], ["Ta", 0.3616, 0.9992, 0.4411], ["Ta", 0.3388, 0.5415, 0.8026], ["O", 0.6113, 0.8091, 0.7171], ["O", 0.8784, 0.2248, 0.5547], ["O", 0.3484, 0.2834, 0.2903], ["O", 0.3566, 0.7612, 0.6797], ["Ta", 0.069, 0.2858, 0.5571], ["O", 0.8039, 0.1216, 0.7486], ["Ta", 0.9074, 0.4448, 0.4208], ["O", 0.9173, 0.5046, 0.2823], ["Ta", 0.1063, 0.2177, 0.8669], ["Hf", 0.4635, 0.6684, 0.6797], ["O", 0.3076, 0.9272, 0.3707], ["Ta", 0.1365, 0.6458, 0.8259], ["Ta", 0.9014, 0.294, 0.7756], ["O", 0.8017, 0.9052, 0.5619], ["O", 0.9911, 0.2424, 0.8235], ["O", 0.5447, 0.7687, 0.6146], ["O", 0.2858, 0.6812, 0.7783], ["Ta", 0.1581, 0.7597, 0.3851], ["O", 0.2557, 0.5259, 0.4314], ["Ta", 0.8815, 0.9244, 0.6289], ["O", 0.1958, 0.9173, 0.7018], ["O", 0.6389, 0.4313, 0.2904], ["O", 0.697, 0.8069, 0.4802], ["O", 0.9599, 0.0675, 0.8961], ["Hf", 0.3084, 0.8415, 0.7333], ["O", 0.2427, 0.5755, 0.8573], ["O", 0.5084, 0.9858, 0.748], ["O", 0.8351, 0.7597, 0.7791], ["O", 0.5487, 0.5883, 0.5496], ["O", 0.156, 0.8638, 0.4459], ["O", 0.2099, 0.127, 0.8693], ["O", 0.1225, 0.4476, 0.524], ["Ta", 0.6794, 0.801, 0.3338], ["Ta", 0.0009, 0.82, 0.7438], ["H", 0.5585, 0.7373, 0.2513], ["H", 0.2138, 0.9037, 0.2286], ["H", 0.0062, 0.5487, 0.2678], ["H", 0.2959, 0.4242, 0.2155], ["H", 0.5113, 0.4326, 0.8898], ["H", 0.1918, 0.4433, 0.9025], ["H", 0.8914, 0.9723, 0.8931], ["H", 0.6069, 0.5473, 0.9248]]}, "definitions": "The barrier for holes is the channel's valence edge less the insulator's, and that for electrons is the insulator's conduction edge less the channel's. By our own rule, the glass's valence edge passes over one filled level for every 20 anions, which in oxides usually puts it 0.2 to 0.7 eV under the highest, and with nitrogen can put it further. Its conduction edge passes over up to as many empty levels that are spread over fewer than ten atoms.", "run_times": ["r²SCAN and HSE06 on the channel in our DFT code, 2 runs (3 to 12 atoms): 24 to 45 s each on 16 vCPUs (AMD EPYC, Intel Xeon).", "melt, quench and vibrations of the glass with PET-MAD, 6 runs (102 atoms): 1,448 to 2,273 s each on 4 vCPUs (AMD EPYC).", "r²SCAN relaxation of the glass in our DFT code, 6 runs (102 atoms): 154 to 651 s each on 16 vCPUs (AMD EPYC, Intel Xeon).", "levels of the glass in our DFT code, once with HSE06 and twice with dielectric-dependent PBE0, 6 runs (102 atoms): 283 to 591 s each on 16 vCPUs (AMD EPYC, Intel Xeon).", "melt and quench of the film with PET-MAD, 16 runs (131 atoms): 1,069 to 2,166 s each on 4 vCPUs (AMD EPYC, Intel Xeon).", "relaxation of the sheet on the film with PET-MAD and D3, 16 runs (167 atoms): 312 to 773 s each on 4 vCPUs (AMD EPYC, Intel Xeon).", "r²SCAN+rVV10 relaxation of the stack in our DFT code, 16 runs (167 atoms): 87 to 355 s each on 16 vCPUs (AMD EPYC, Intel Xeon)."]}